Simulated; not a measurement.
{"formula": "FePt2", "space_group": "Cmcm", "property": "relaxed structure and formation energy", "method": {"name": "r²SCAN", "program": "our DFT code", "known_error": "On magnetic metals in our tests, it missed measured formation enthalpies by 0.08 eV per atom and volumes by 2% on average. Its competing phases and elements may have used any of our builds. Put on one zero, their energies agreed within 0.13 meV per atom in nine of ten, but about one magnetic run in fifty ended in another state."}, "notes": ["A learned potential took the relaxation's first steps, and DFT finished it. No distortion of lower symmetry was looked for, except any that an order of spins or orbitals brings, so the crystal may be unstable against one.", "The values with spin–orbit coupling rest on a further run, with no atom moved and the spins started along c. All the others leave it out. In our tests on six compounds, our DFT code and VASP differed by 0.01 eV per atom on average in the coupling's effect on the formation energy.", "The hull is built from a list of measured and predicted phases of these elements, in the same method. Most of those were relaxed by a learned potential and then loosely by DFT, which in a few left the potential's cell as it was.", "In our tests the cohesive energies of 22 transition metals missed by 0.4 eV per atom on average, and a compound carries its elements' errors in proportion.", "The states at the Fermi level are averaged over about 0.1 eV.", "A label such as Pt1 counts that element's sites, in the structure's order.", "The formation energy is relative to ferromagnetic bcc Fe and fcc Pt.", "r²SCAN puts the magnetic metals Cr, Fe and Co too low in energy beside many of their compounds, so one that has been made can seem unstable, most of all where that element is among its competing phases. In our tests, the formation energies of CoSb, Co₂P, Zr₂Co, HfCo₂, FeGe, FeSi and Cr₃Si lay about 0.1 to 0.2 eV per atom above measured ones, but those of Pt's alloys with Cr or Fe (CrPt₃, FePt, FePt₃ and Fe₃Pt) lay about as far below.", "r²SCAN can give a metal moments that are too large, or that the real one lacks, and can choose the wrong order."], "values": {"formation_energy_eV_per_atom": -0.276, "energy_above_hull_meV_per_atom": 36, "cohesive_energy_eV_per_atom": 5.62, "band_gap_eV": 0.0, "states_at_fermi_level_per_eV_per_atom": 0.53, "unenhanced_sommerfeld_coefficient_mJ_per_K2_per_mol_of_atoms": 1.24, "density_g_per_cm3": 17.01, "volume_Å3_per_atom": 14.52, "magnetic_order": "ferromagnetic", "kind_of_order_is_decided_in_this_method": true, "net_moment_μB_per_formula_unit": 4.02, "formation_energy_with_spin_orbit_eV_per_atom": -0.258, "band_gap_with_spin_orbit_eV": 0.0, "states_at_fermi_level_with_spin_orbit_per_eV_per_atom": 0.52, "dimensions_of_bonding": 3, "is_polar": false, "nearest_neighbours_Å": {"Fe–Pt": 2.62}, "neighbours": {"Fe": "10 Pt at 2.62 to 2.90 Å and 2 Fe at 2.77 Å [anticuboctahedron]", "Pt1": "6 Fe (2 at 2.65 and 4 at 2.73 Å) and 6 Pt (2 at 2.77, 2 at 2.78 and 2 at 2.83 Å) [anticuboctahedron]", "Pt2": "4 Fe (2 at 2.62 and 2 at 2.90 Å) and 8 Pt (4 at 2.68, 2 at 2.77 and 2 at 2.83 Å) [anticuboctahedron]"}, "lowest_mixture_of_other_formulas": [{"formula": "FePt3", "space_group": "Pm-3m", "share_of_atoms": 0.667, "formation_energy_eV_per_atom": -0.297, "structure_is_from": "the Materials Project"}, {"formula": "FePt", "space_group": "P4/mmm", "share_of_atoms": 0.333, "formation_energy_eV_per_atom": -0.341, "structure_is_from": "the Materials Project"}], "energy_above_that_mixture_meV_per_atom": 36}, "structure": {"cell": {"a": 2.773, "b": 13.908, "c": 4.516}, "sites": [["Fe", "4c", 0, 0.1047, 0.25], ["Pt", "4c", 0, 0.442, 0.25], ["Pt", "4c", 0, 0.7645, 0.25]], "relaxed_in": "r²SCAN", "before_relaxation": {"source": "a calculated one from the Alexandria database", "space_group": "Cmcm", "cell": {"a": 2.762, "b": 14.146, "c": 4.519}, "sites": [["Fe", "4c", 0, 0.1083, 0.25], ["Pt", "4c", 0, 0.4445, 0.25], ["Pt", "4c", 0, 0.771, 0.25]]}}, "notes_on_the_results": {"notes": ["Another structure of this formula, one from Alexandria in space group I4/mmm, lies 32 meV per atom below the crystal. That structure has a formation energy of −0.308 eV per atom and 14.4 Å³ per atom, and is listed with 3 atoms in its primitive cell. On its own mesh of k-points, that structure's gap is zero in r²SCAN."]}, "run_times": {"relaxation_and_ground_state": ["The learned potential PET-OMat, first guess at the structure, which DFT may not use (6 atoms): 8 s on 4 vCPUs (AMD EPYC).", "Our DFT code, r²SCAN single point, 12 runs: from 9 s (6 atoms, 135 k-points, spin-polarised) to 38 s (6 atoms, 1,080 k-points, spin-polarised) on 4 vCPUs (AMD EPYC), summing to 3.5 min.", "Our DFT code, r²SCAN single point, 8 runs (spin-polarised): from 8 s (12 atoms, 180 k-points, light settings) to 37 s (24 atoms, 160 k-points, light settings) on 16 vCPUs (AMD EPYC), summing to 2.2 min.", "Our DFT code, r²SCAN relaxation, 4 runs (spin-polarised): from 10 s (6 atoms, 450 k-points, 5 steps) to 28 s (12 atoms, 540 k-points, 5 steps) on 16 vCPUs (AMD EPYC), summing to 77 s.", "Our DFT code, r²SCAN single point with band energies (6 atoms, 1,080 k-points, bands at 451 k-points, spin-polarised): 16 s on 16 vCPUs (AMD EPYC).", "Our DFT code, r²SCAN single point with density of states (6 atoms, 288 k-points, 2,304-point k-mesh for the density of states, spin-polarised): 13 s on 16 vCPUs (AMD EPYC).", "Our DFT code, r²SCAN+SOC single point with density of states (6 atoms, 288 k-points, 2,304-point k-mesh for the density of states): 31 s on 16 vCPUs (AMD EPYC).", "Together these used 87 vCPU-minutes."]}}